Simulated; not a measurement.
{"formula": "Cs4Rb2AuO", "space_group": "Cm", "property": "electric field gradients and quadrupole couplings", "method": {"name": "r²SCAN", "program": "dft", "known_error": "In our tests on 74 crystals, 83 quadrupole couplings of various elements lay typically 10% from the measured ones, and within 25% four times in five, though small ones can be far off."}, "notes": ["The gradients are for atoms at rest. Vzz is the tensor's principal value of largest size. A coupling is the size of eQVzz/h, for the isotope's tabulated quadrupole moment Q (Stone, IAEA, INDC(NDS)-0833, 2021). A site's number counts its element's sites in the structure's order. The gradients are calculated with harder PAW data than usual, which can change the gradients at elements other than Au by about a tenth.", "Spin–orbit coupling is left out, which can move the gradients at and beside Au. In our tests it moved some heavy elements' by next to nothing, and Bi's in Bi₂Se₃ by over half."], "caution": "Some of these results are doubtful; see the notes after them.", "structure": {"cell": {"a": 17.341, "b": 6.01, "c": 10.266, "beta": 100.39}, "sites": [["Cs", "2a", 0, 0, 0], ["Cs", "2a", 0.0013, 0, 0.432], ["Cs", "2a", 0.2453, 0, 0.2555], ["Cs", "2a", 0.6043, 0, 0.2717], ["Rb", "2a", 0.3621, 0, 0.6632], ["Rb", "2a", 0.686, 0, 0.76], ["Au", "2a", 0.7931, 0, 0.4962], ["O", "2a", 0.0875, 0, 0.2374]], "relaxed_in": "r²SCAN", "starting_structure": "a calculated one from the Alexandria database"}, "values": {"sites": {"Cs1": {"Vzz_1e21_V_per_m2": -14.8, "asymmetry": 0.15, "isotope": "133Cs", "quadrupole_coupling_size_MHz": 1.23, "highest_NQR_line_MHz": 0.263}, "Cs2": {"Vzz_1e21_V_per_m2": -18.0, "asymmetry": 0.28, "isotope": "133Cs", "quadrupole_coupling_size_MHz": 1.49, "highest_NQR_line_MHz": 0.317}, "Cs3": {"Vzz_1e21_V_per_m2": -12.7, "asymmetry": 0.27, "isotope": "133Cs", "quadrupole_coupling_size_MHz": 1.05, "highest_NQR_line_MHz": 0.223}, "Cs4": {"Vzz_1e21_V_per_m2": -23.9, "asymmetry": 0.33, "isotope": "133Cs", "quadrupole_coupling_size_MHz": 1.98, "highest_NQR_line_MHz": 0.42}, "Rb1": {"Vzz_1e21_V_per_m2": -1.62, "asymmetry": 0.63, "isotope": "87Rb", "quadrupole_coupling_size_MHz": 5.22, "highest_NQR_line_MHz": 2.77}, "Rb2": {"Vzz_1e21_V_per_m2": -1.51, "asymmetry": 0.09, "isotope": "87Rb", "quadrupole_coupling_size_MHz": 4.88, "highest_NQR_line_MHz": 2.44}, "O": {"Vzz_1e21_V_per_m2": 0.57, "asymmetry": 0.35, "isotope": "17O", "quadrupole_coupling_size_MHz": 0.353, "highest_NQR_line_MHz": 0.104}}}, "ground_state": {"method": "r²SCAN", "program": "dft", "energy_above_hull_meV_per_atom": 56, "magnetic_order": "none"}, "notes_on_the_results": {"notes": ["At Au, a coarser mesh of k-points changes the gradient by 6%.", "By Löwdin's projections, Au's d orbitals hold 9.89 electrons, and dxy + dx²−y² − (dxz + dyz)/2 − dz² is +0.01, with z along the axis of Vzz. These counts move charge from anions to cations, so they compare only between sites with like neighbours, and to about 0.03 electron. A positive imbalance makes Vzz more positive, but uneven p orbitals, which aren't counted, often outweigh it.", "At Cs1, Cs2, Cs3, Cs4, Rb1, Rb2 and O, a coarser mesh of k-points may change the gradient by up to a quarter, or by 0.04 × 10²¹ V/m² where it is small.", "The remaining notes are on the crystal's structure and ground state.", "The crystal's relaxation began in space group P1 with 8 atoms in the primitive cell, and ended within 0.03 Å of the higher symmetry of space group Cm."]}, "run_times": {"this_property": ["r²SCAN single point with electric field gradients, 2 runs (8 atoms, 800 eV cutoff): 2.3 min (385 k-points) and 16 min (864 k-points) on 16 vCPUs.", "r²SCAN single point (8 atoms, 192 k-points): 19 s on 16 vCPUs (AMD EPYC).", "Together these used 5.1 vCPU-hours."]}}